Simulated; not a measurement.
{"material": "amorphous HfSiO₄", "defect": "O vacancy", "method": "These results are calculated by density functional theory, in the hybrid HSE06 unless a key names another functional. The film is modelled by 6 periodic cells, with no surface, which were chosen from 8 for a low energy, a wide gap and few dangling bonds. First the learned potential PET-MAD-S 1.6 quenched them from the melt at about 70 K/ps, with springs to keep hot anions from pairing. r²SCAN then aged each by keeping whichever of over 100 local disturbances lowered it, and r²SCAN+rVV10 relaxed it to zero stress. Plain r²SCAN then relaxed its atoms once more. Each site is a random O atom of a cell. The film only relaxes about the defect, and isn't melted or annealed with it. The search can move the defect by a bond or more, and to another place at each charge. Our plane-wave PAW DFT code relaxed each charge at fixed volume and spin, first in r²SCAN (500 eV) from distorted starts and from the neighbouring charges' structures, and then in HSE06 (450 eV) from the best of those, at Γ. Spin–orbit coupling and zero-point motion are left out. Charged cells have Kumagai and Oba's correction, and vertical levels that of Gake et al., both in our own code, with the film's dielectric constants from perturbation theory in r²SCAN, at Γ in one to three of its cells.", "known_error": "In our tests, mostly on vacancies, H and main-group guests in oxides and nitrides, a site's thermodynamic level in HSE06 moved by 0.05 eV in VASP at the same structures (root mean square), by 0.2 in a cell four times as large, and by 0.2 with 60% more starts, which moved a mean of six sites by 0.1. Most hardly moved, and a few by 1 eV or more. Those starts moved HSE06's vertical levels by 0.4 eV, and formation energies in both HSE06 and r²SCAN by 0.2, apart from two sites in Si₃N₄. Where we compared them, HSE06's gaps of such cells lay from about 1.5 eV under measured ones (SiO₂ and AlN) to about 1 over (Nb₂O₅), so whether a level near an edge is in a real film's gap isn't settled.", "check_against_measurements": "In HSE06, eleven vertical levels in amorphous oxides were 0.9 eV from measured absorption, photoemission and detrapping energies (root mean square), which misses our bar of 0.6, though an absorption also has the attraction that these leave out. The error in a change was 1.2 eV, against 2.1 for predicting none. HSE06's thermodynamic levels in two silicate glasses failed against redox potentials in melts: under 80% of pairs were in order, and changes were worse than predicting none. A melt compensates each charge and these cells don't, and the errors follow the defect's charge, by about 1 eV for each unit.", "definitions": "A level is the Fermi level at which two relaxed charges are equal in energy, whatever barrier lies between them. A vertical level keeps the atoms of its first charge, and has no attraction between electron and hole. Each method's edges are its own highest filled and lowest empty levels of the same cell with nothing added. They can be tail states, and they and the film's own traps can lie on the miscoordinated atoms that a fast quench leaves. U is the level at which a charge gains an electron less that at which it loses one. It is given only at sites where every carrier is on or beside the defect, so its mean needn't be the difference of the mean levels. A carrier counts as spread if under about half of it lies in a sphere of 15 atoms' volume. So small a cell can't hold a shallow, hydrogen-like state. A state with no unpaired electron is spin-restricted. Each method has its own state of each charge, which is the lowest that it found, except that one with a spread carrier has to be 0.7 eV lower to count, and one with a carrier trapped elsewhere 0.5 eV. Charges that weren't tried can be lower, as the film itself can trap further carriers. A bond is any contact within 0.45 Å of the covalent radii's sum that no third atom bridges at over 80°. Formation energies have the Fermi level at the method's own valence edge, and exchange atoms with O₂ molecules. They leave out what the glass itself gained, where undoing the defect shows a gain. That as first relaxed is of the vacancy where it was made, with no search. An atom's spin or share is that in its Voronoi cell.", "charges_tried": ["+2", "+1", "0", "−1", "−2"], "site": "7 of 12", "place_angstrom": [8.8, 3.46, 6.42], "bonds_of_the_O_that_was_there_in_r2scan": "Hf at 2.02, Hf at 2.10, Hf at 2.25 Å", "the_host_cells_atoms_by_number_of_bonds_in_r2scan": {"Hf": {"5": 2, "6": 12, "7": 2, "8": 2}, "O": {"2": 36, "3": 31, "4": 5}, "Si": {"4": 17, "5": 1}}, "structure_before_relaxing_made_from_the_r2scan_host": {"lattice_angstrom": [[11.572, 0.355, 0.356], [0.357, 11.033, -0.283], [0.352, -0.285, 11.253]], "positions_angstrom": {"Hf1": [3.25, 3.2, 6.67], "Hf2": [8.77, 5.44, 6.01], "Hf3": [0.59, 6.2, 6.61], "Hf4": [2.67, 8.62, 6.15], "Hf5": [2.84, 6.57, 9.41], "Hf6": [0.67, 9.71, -0.12], "Hf7": [3.5, 2.41, 3.36], "Hf8": [0.32, 1.63, 1.77], "Hf9": [6.57, 3.13, 6.55], "Hf10": [3.47, 0.75, 0.31], "Hf11": [0.49, 3.52, 4.79], "Hf12": [5.27, 6.72, 6.67], "Hf13": [10.59, 7.65, 10.1], "Hf14": [1.68, 0.74, 9.2], "Hf15": [11.48, 4.37, 10.07], "Hf16": [1.31, 0.48, 5.88], "Hf17": [6.05, 4.79, 9.26], "Hf18": [9.54, 1.51, 6.75], "O19": [0.95, 11.45, 3.17], "O20": [2.25, 2.2, 5.0], "O21": [1.36, 9.3, 1.7], "O22": [9.23, 7.22, 6.86], "O23": [10.44, 0.63, 1.52], "O24": [2.72, 4.37, 1.02], "O25": [3.57, 7.61, -0.39], "O26": [12.03, 2.6, 9.55], "O27": [6.79, 7.86, 6.3], "O28": [2.51, 6.87, 7.48], "O29": [1.27, 7.74, 10.05], "O30": [8.77, 8.81, 4.76], "O31": [7.35, 1.3, 6.93], "O32": [4.82, 6.25, 8.56], "O33": [0.79, 5.78, 1.98], "O34": [4.19, 7.6, 5.08], "O35": [7.98, 6.93, 1.69], "O36": [8.7, 7.55, 10.51], "O37": [-0.24, 2.93, 3.08], "O38": [8.14, 6.01, 4.29], "O39": [10.87, 5.4, 5.78], "O40": [4.35, 8.7, 7.47], "O41": [11.38, 2.32, 6.17], "O42": [5.96, 10.83, 7.88], "O43": [2.33, 1.64, 7.45], "O44": [4.88, 3.63, 7.69], "O45": [1.59, -0.82, 7.57], "O46": [10.54, 9.04, 8.75], "O47": [7.94, 2.31, 10.97], "O48": [0.63, 8.27, 6.69], "O49": [7.37, 4.51, 2.29], "O50": [1.61, 0.21, 11.35], "O51": [9.88, 5.38, 2.55], "O52": [4.13, 5.16, 5.46], "O53": [1.75, 9.58, 4.54], "O54": [8.53, -0.8, 2.84], "O55": [9.13, 0.39, 5.13], "O56": [3.86, 10.68, 9.33], "O57": [8.26, 9.83, 7.06], "O58": [7.31, 3.33, 8.68], "O59": [2.26, 4.65, 9.83], "O60": [4.78, 4.02, 10.45], "O61": [3.35, 6.24, 2.9], "O62": [3.01, 2.12, 10.37], "O63": [1.59, 4.37, 6.51], "O64": [11.44, 6.11, 8.83], "O65": [4.05, 9.95, 0.64], "O66": [9.31, 1.62, 8.73], "O67": [11.15, 5.99, 11.46], "O68": [11.04, 9.53, 3.81], "O69": [12.18, 10.65, 9.55], "O70": [4.76, 1.98, 5.74], "O71": [7.08, 1.96, 2.25], "O72": [11.33, 11.1, 6.94], "O73": [7.05, 5.64, 10.69], "O74": [2.15, 4.15, 3.54], "O75": [9.59, 4.01, 9.84], "O76": [5.38, 1.24, 0.36], "O77": [3.33, -0.32, 5.83], "O78": [6.33, 10.63, 5.29], "O79": [10.3, 9.41, 0.4], "O80": [6.86, 3.3, 4.59], "O81": [6.02, 8.14, 0.68], "O82": [4.99, 3.48, 2.77], "O83": [5.7, 8.91, 9.7], "O84": [4.37, 0.65, 3.6], "O85": [2.46, 1.77, 1.84], "O86": [7.9, 0.17, 0.53], "O87": [1.85, 6.72, 5.0], "O88": [11.48, 3.96, 0.87], "O89": [6.81, 5.27, 6.91], "Si90": [6.59, 3.31, 3.01], "Si91": [7.07, 10.86, 6.71], "Si92": [3.26, 3.67, 10.72], "Si93": [2.26, 5.2, 2.3], "Si94": [9.12, -0.37, 1.41], "Si95": [0.91, 9.81, 3.16], "Si96": [11.12, 5.43, 1.56], "Si97": [4.96, 9.76, 8.54], "Si98": [8.31, 8.41, 6.26], "Si99": [9.52, 10.05, 4.04], "Si100": [4.74, 8.7, -0.11], "Si101": [7.26, 7.19, 0.26], "Si102": [11.75, 9.94, 8.05], "Si103": [6.94, 1.49, 0.7], "Si104": [8.58, 2.77, 9.56], "Si105": [3.35, 6.29, 4.53], "Si106": [4.61, 0.39, 5.17], "Si107": [8.31, 5.74, 2.7]}}, "gap_in_hse06_ev": 5.88, "gap_in_r2scan_ev": 4.72, "levels": [{"charges": "+2/+1", "above_valence_edge_in_hse06_ev": 5.0, "below_conduction_edge_in_hse06_ev": 0.88, "above_valence_edge_in_r2scan_ev": 4.06}, {"charges": "+1/0", "above_valence_edge_in_hse06_ev": 3.61, "below_conduction_edge_in_hse06_ev": 2.27, "above_valence_edge_in_r2scan_ev": 2.81}, {"charges": "0/−1", "above_valence_edge_in_hse06_ev": 5.4, "below_conduction_edge_in_hse06_ev": 0.48, "above_valence_edge_in_r2scan_ev": 4.47}, {"charges": "−1/−2", "above_valence_edge_in_hse06_ev": 5.16, "below_conduction_edge_in_hse06_ev": 0.72, "above_valence_edge_in_r2scan_ev": 4.4}, {"charges": "+2/0", "above_valence_edge_in_hse06_ev": 4.3, "below_conduction_edge_in_hse06_ev": 1.57, "above_valence_edge_in_r2scan_ev": 3.44}, {"charges": "0/−2", "above_valence_edge_in_hse06_ev": 5.28, "below_conduction_edge_in_hse06_ev": 0.6, "above_valence_edge_in_r2scan_ev": 4.43}], "vertical_levels": [{"from_charge": "+1", "to_charge": "+2", "above_valence_edge_in_hse06_ev": 1.09, "below_conduction_edge_in_hse06_ev": 4.79}, {"from_charge": "+1", "to_charge": "0", "above_valence_edge_in_hse06_ev": 5.28, "below_conduction_edge_in_hse06_ev": 0.6}, {"from_charge": "0", "to_charge": "+1", "above_valence_edge_in_hse06_ev": 1.88, "below_conduction_edge_in_hse06_ev": 4.0}, {"from_charge": "−1", "to_charge": "0", "above_valence_edge_in_hse06_ev": 3.65, "below_conduction_edge_in_hse06_ev": 2.23}, {"from_charge": "−1", "to_charge": "−2", "above_valence_edge_in_hse06_ev": 6.37, "below_conduction_edge_in_hse06_ev": -0.49, "notes_on_hse06": ["Here it lies within the conduction band."]}, {"from_charge": "−2", "to_charge": "−1", "above_valence_edge_in_hse06_ev": 3.97, "below_conduction_edge_in_hse06_ev": 1.9}], "u_by_charge_in_hse06_ev": {"+1": -1.38, "0": 1.79, "−1": -0.24}, "neutral_formation_energy_as_first_relaxed_in_hse06_ev": 6.75, "neutral_formation_energy_as_first_relaxed_in_r2scan_ev": 7.0, "states_in_hse06": [{"charge": "+2", "unpaired_electrons": 0, "lowest_of_the_charges_tried_at_fermi_levels": "below 4.30 eV", "formation_energy_in_hse06_ev": -3.19, "formation_energy_in_r2scan_ev": -1.27, "correction_included_in_hse06_ev": 0.48, "O_atoms_that_moved_over_1.2_angstrom_and_may_have_moved_the_defect": 1, "unpaired_electrons_tried_in_either_method": [0], "starts": {"HSE06": 1, "r²SCAN": 11}, "largest_force_ev_per_angstrom": 0.028, "relaxed_positions_of_atoms_that_moved_over_0.15_angstrom": {"Hf3": [0.38, 6.2, 6.68], "Hf4": [2.42, 8.61, 6.27], "Hf5": [2.72, 6.5, 9.47], "Hf7": [3.54, 2.71, 3.12], "Hf9": [6.64, 3.08, 6.76], "Hf12": [5.23, 6.89, 6.51], "Hf13": [10.49, 7.48, 10.26], "Hf14": [1.66, 0.64, 9.01], "Hf16": [1.7, 0.54, 5.58], "Hf17": [5.78, 4.96, 9.07], "Hf18": [9.65, 1.5, 6.61], "O19": [1.15, 11.43, 3.13], "O20": [2.46, 2.39, 4.89], "O24": [2.84, 4.32, 1.17], "O25": [3.25, 8.1, -0.64], "O26": [11.95, 2.44, 9.55], "O27": [6.85, 7.83, 6.11], "O28": [2.21, 6.93, 7.61], "O29": [1.05, 7.5, 10.18], "O30": [8.91, 8.8, 4.71], "O31": [7.57, 1.28, 7.16], "O32": [4.71, 6.49, 8.4], "O33": [0.79, 5.81, 1.76], "O34": [3.97, 7.7, 5.1], "O35": [7.69, 6.72, 1.76], "O36": [8.56, 7.2, 10.55], "O40": [4.26, 8.79, 7.33], "O41": [11.52, 2.18, 6.11], "O42": [5.98, 10.83, 7.73], "O44": [4.83, 3.73, 7.82], "O45": [1.56, -0.58, 7.27], "O46": [10.21, 8.89, 8.94], "O47": [7.92, 2.47, 11.32], "O48": [0.35, 8.39, 6.77], "O49": [7.7, 4.26, 2.45], "O50": [1.67, 0.14, 11.2], "O51": [9.94, 5.53, 2.68], "O52": [4.03, 5.29, 5.48], "O55": [9.3, 0.39, 5.08], "O58": [7.09, 3.36, 8.94], "O59": [1.88, 4.61, 10.04], "O60": [4.25, 4.86, 10.31], "O61": [3.2, 6.42, 2.92], "O62": [3.2, 2.27, 10.37], "O64": [11.27, 6.0, 8.86], "O65": [4.42, 10.01, 0.57], "O66": [8.83, 3.44, 6.67], "O67": [10.9, 5.79, 11.47], "O68": [11.15, 9.56, 3.71], "O69": [12.28, 10.37, 9.44], "O70": [4.95, 2.08, 5.97], "O71": [7.02, 1.85, 2.48], "O72": [10.71, 11.18, 7.54], "O73": [7.19, 5.03, 10.76], "O74": [2.1, 4.34, 3.58], "O76": [5.37, 1.4, 0.43], "O77": [3.56, -0.13, 5.58], "O78": [6.57, 10.87, 5.17], "O80": [7.0, 3.29, 4.8], "O81": [5.7, 7.55, 0.24], "O82": [5.17, 3.73, 2.91], "O83": [5.75, 8.92, 9.52], "O84": [4.59, 1.12, 3.59], "O87": [1.67, 6.76, 5.1], "Si90": [6.7, 3.26, 3.21], "Si92": [3.11, 3.8, 10.79], "Si100": [4.72, 8.72, -0.32], "Si101": [7.14, 6.83, 0.26], "Si102": [11.28, 9.83, 8.21], "Si103": [6.91, 1.52, 0.89], "Si104": [8.02, 3.62, 10.25], "Si105": [3.17, 6.36, 4.56], "Si106": [4.86, 0.66, 5.1]}}, {"charge": "+1", "unpaired_electrons": 1, "carriers": "on or beside the defect", "formation_energy_in_hse06_ev": 1.81, "formation_energy_in_r2scan_ev": 2.78, "correction_included_in_hse06_ev": 0.08, "O_atoms_that_moved_over_1.2_angstrom_and_may_have_moved_the_defect": 1, "atoms_with_most_spin": [{"atom": "Si104", "spin": 0.58, "from_where_the_vacancy_was_made_angstrom": 3.3, "bonds": "O at 1.60, O at 1.60, O at 1.64 Å"}], "unpaired_electrons_tried_in_either_method": [1], "starts": {"HSE06": 1, "r²SCAN": 18}, "largest_force_ev_per_angstrom": 0.033, "relaxed_positions_of_atoms_that_moved_over_0.15_angstrom": {"Hf3": [0.45, 6.17, 6.73], "Hf4": [2.46, 8.61, 6.27], "Hf6": [1.14, 9.43, -0.21], "Hf7": [3.54, 2.71, 3.15], "Hf10": [3.53, 0.92, 0.18], "Hf13": [10.53, 7.59, 10.38], "Hf14": [1.61, 0.64, 9.02], "Hf16": [1.67, 0.54, 5.6], "Hf17": [5.99, 4.95, 9.15], "O19": [1.18, 11.43, 3.13], "O20": [2.43, 2.38, 4.91], "O21": [1.52, 9.23, 1.71], "O23": [10.38, 0.86, 1.64], "O25": [3.16, 8.29, -0.61], "O26": [11.96, 2.48, 9.62], "O27": [6.81, 7.85, 6.11], "O28": [2.35, 6.85, 7.6], "O29": [1.15, 7.38, 10.12], "O31": [7.51, 1.28, 7.06], "O32": [4.89, 6.53, 8.49], "O33": [0.74, 5.84, 1.82], "O34": [4.01, 7.69, 5.14], "O35": [7.55, 6.75, 1.88], "O36": [8.66, 7.58, 10.93], "O38": [8.04, 5.9, 4.39], "O40": [4.25, 8.79, 7.41], "O41": [11.49, 2.17, 6.14], "O42": [5.96, 10.83, 7.72], "O44": [4.85, 3.79, 7.75], "O45": [1.56, -0.59, 7.28], "O46": [10.24, 8.9, 8.97], "O47": [8.08, 2.27, 11.05], "O48": [0.43, 8.32, 6.84], "O49": [7.71, 4.23, 2.39], "O51": [9.88, 5.58, 2.68], "O55": [9.28, 0.36, 5.11], "O56": [3.87, 10.82, 9.21], "O58": [7.11, 3.26, 8.81], "O59": [1.92, 4.66, 9.98], "O60": [4.29, 4.89, 10.26], "O61": [3.19, 6.44, 2.93], "O62": [3.23, 2.34, 10.35], "O64": [11.25, 6.05, 8.88], "O65": [4.2, 10.17, 0.67], "O66": [8.81, 3.41, 6.56], "O67": [10.89, 5.81, 11.48], "O69": [12.38, 10.29, 9.46], "O70": [4.9, 2.04, 5.97], "O71": [7.05, 1.81, 2.28], "O72": [10.79, 11.13, 7.53], "O74": [2.09, 4.33, 3.57], "O75": [9.53, 3.96, 9.65], "O76": [5.47, 1.3, 0.24], "O77": [3.53, -0.16, 5.57], "O78": [6.52, 10.81, 5.14], "O79": [10.6, 9.52, 0.43], "O80": [6.9, 3.16, 4.67], "O81": [5.68, 7.94, 0.55], "O82": [5.17, 3.66, 2.74], "O83": [5.69, 9.05, 9.64], "O84": [4.58, 1.1, 3.57], "O87": [1.71, 6.76, 5.12], "Si90": [6.69, 3.19, 3.07], "Si92": [3.13, 3.87, 10.76], "Si93": [2.18, 5.35, 2.3], "Si94": [9.29, -0.33, 1.4], "Si100": [4.65, 8.91, -0.19], "Si101": [7.08, 7.1, 0.37], "Si102": [11.34, 9.79, 8.25], "Si105": [3.2, 6.37, 4.57], "Si106": [4.82, 0.62, 5.08]}}, {"charge": "0", "unpaired_electrons": 0, "carriers": "on or beside the defect", "lowest_of_the_charges_tried_at_fermi_levels": "above 4.30 eV and below 5.28 eV", "formation_energy_in_hse06_ev": 5.42, "formation_energy_in_r2scan_ev": 5.6, "O_atoms_that_moved_over_1.2_angstrom_and_may_have_moved_the_defect": 1, "shortest_new_or_shortened_unbridged_contacts_between_the_films_cations": ["Hf18–Si104 at 2.87 Å"], "other_minima": [{"uncorrected_energy_over_this_in_hse06_ev": 1.33, "unpaired_electrons": 0}], "unpaired_electrons_tried_in_either_method": [0, 2], "starts": {"HSE06": 2, "r²SCAN": 29}, "largest_force_ev_per_angstrom": 0.042, "relaxed_positions_of_atoms_that_moved_over_0.15_angstrom": {"Hf3": [0.44, 6.1, 6.77], "Hf4": [2.52, 8.49, 6.28], "Hf5": [2.91, 6.43, 9.49], "Hf6": [1.12, 9.39, -0.16], "Hf7": [3.52, 2.92, 3.25], "Hf10": [3.51, 0.92, 0.32], "Hf11": [0.38, 3.42, 4.82], "Hf12": [5.43, 6.95, 6.82], "Hf13": [10.52, 7.58, 10.35], "Hf14": [1.66, 0.62, 9.09], "Hf15": [11.3, 4.24, 10.09], "Hf16": [1.59, 0.48, 5.68], "O19": [1.19, 11.36, 3.21], "O20": [2.28, 2.34, 4.92], "O21": [1.52, 9.16, 1.75], "O23": [10.43, 0.8, 1.61], "O25": [3.15, 8.29, -0.58], "O26": [11.96, 2.43, 9.72], "O27": [6.9, 8.02, 6.28], "O28": [2.44, 6.77, 7.64], "O29": [1.15, 7.35, 10.13], "O32": [4.98, 6.58, 8.71], "O33": [0.66, 5.99, 1.66], "O34": [4.12, 7.18, 5.3], "O35": [7.59, 6.83, 1.89], "O36": [8.62, 7.57, 10.85], "O37": [-0.45, 2.68, 3.23], "O38": [8.0, 5.95, 4.42], "O41": [11.44, 2.15, 6.25], "O42": [6.0, 10.83, 7.72], "O44": [4.8, 4.06, 7.51], "O45": [1.7, -0.72, 7.34], "O46": [10.28, 8.92, 8.96], "O47": [8.05, 2.16, 10.8], "O48": [0.54, 8.24, 6.91], "O49": [7.69, 4.31, 2.37], "O50": [1.72, 0.09, 11.31], "O51": [9.87, 5.63, 2.74], "O52": [3.7, 4.6, 4.91], "O53": [1.85, 9.41, 4.58], "O56": [3.91, 10.82, 9.26], "O57": [8.34, 9.93, 6.96], "O58": [7.05, 3.23, 8.67], "O59": [1.85, 4.62, 9.94], "O60": [4.25, 4.72, 10.17], "O61": [3.07, 6.32, 2.93], "O62": [3.12, 2.25, 10.36], "O63": [1.46, 4.33, 6.63], "O64": [11.19, 6.03, 8.9], "O65": [4.22, 10.15, 0.72], "O66": [8.75, 3.47, 6.41], "O67": [10.73, 5.76, 11.46], "O69": [12.41, 10.29, 9.51], "O70": [4.85, 2.0, 6.05], "O72": [10.97, 11.05, 7.42], "O74": [1.69, 4.23, 3.34], "O75": [9.49, 3.88, 9.54], "O76": [5.46, 1.25, 0.2], "O77": [3.46, -0.16, 5.45], "O78": [6.42, 10.77, 5.1], "O79": [10.58, 9.47, 0.45], "O80": [6.69, 3.24, 4.54], "O81": [5.68, 7.92, 0.55], "O82": [5.13, 3.67, 2.46], "O83": [5.71, 9.07, 9.67], "O84": [4.59, 1.28, 3.59], "O85": [2.49, 1.91, 1.84], "O87": [1.73, 6.65, 5.16], "O88": [11.37, 3.93, 1.04], "O89": [6.89, 5.41, 7.09], "Si91": [7.11, 10.91, 6.57], "Si92": [3.04, 3.8, 10.72], "Si93": [2.0, 5.35, 2.21], "Si94": [9.29, -0.34, 1.4], "Si95": [1.06, 9.72, 3.18], "Si96": [10.94, 5.43, 1.58], "Si98": [8.45, 8.5, 6.21], "Si100": [4.65, 8.91, -0.18], "Si101": [7.07, 7.1, 0.37], "Si102": [11.44, 9.77, 8.26], "Si103": [7.03, 1.41, 0.58], "Si104": [8.54, 2.55, 9.27], "Si105": [3.14, 6.09, 4.55], "Si106": [4.77, 0.66, 5.06], "Si107": [8.25, 5.72, 2.84]}}, {"charge": "−1", "unpaired_electrons": 1, "carriers": "on or beside the defect", "formation_energy_in_hse06_ev": 10.82, "formation_energy_in_r2scan_ev": 10.07, "correction_included_in_hse06_ev": 0.25, "O_atoms_that_moved_over_1.2_angstrom_and_may_have_moved_the_defect": 1, "shortest_new_or_shortened_unbridged_contacts_between_the_films_cations": ["Hf18–Si104 at 2.84 Å"], "atoms_with_most_spin": [{"atom": "Hf9", "spin": 0.28, "from_where_the_vacancy_was_made_angstrom": 2.2, "bonds": "O at 1.98, O at 2.09, O at 2.13, O at 2.15, O at 2.20, O at 2.25 Å"}, {"atom": "Hf2", "spin": 0.21, "from_where_the_vacancy_was_made_angstrom": 2.0, "bonds": "O at 1.94, O at 2.03, O at 2.11, O at 2.11, O at 2.15, O at 2.77 Å"}, {"atom": "Hf12", "spin": 0.12, "from_where_the_vacancy_was_made_angstrom": 4.6, "bonds": "O at 1.96, O at 2.00, O at 2.12, O at 2.15, O at 2.29, O at 2.41 Å"}], "unpaired_electrons_tried_in_either_method": [1], "starts": {"HSE06": 1, "r²SCAN": 30}, "largest_force_ev_per_angstrom": 0.014, "relaxed_positions_of_atoms_that_moved_over_0.15_angstrom": {"Hf1": [3.19, 3.38, 6.59], "Hf2": [8.64, 5.51, 6.3], "Hf3": [0.32, 6.17, 6.72], "Hf4": [2.55, 8.5, 6.33], "Hf5": [2.9, 6.42, 9.49], "Hf6": [1.12, 9.4, -0.15], "Hf7": [3.5, 2.95, 3.25], "Hf10": [3.47, 0.91, 0.33], "Hf11": [0.33, 3.45, 4.83], "Hf12": [5.48, 6.69, 6.93], "Hf13": [10.5, 7.58, 10.37], "Hf15": [11.25, 4.25, 10.04], "Hf16": [1.59, 0.53, 5.71], "Hf17": [6.14, 4.94, 9.36], "O19": [1.19, 11.38, 3.24], "O20": [2.27, 2.4, 4.94], "O21": [1.49, 9.18, 1.78], "O22": [9.51, 7.38, 6.72], "O23": [10.41, 0.85, 1.58], "O24": [2.74, 4.53, 1.0], "O25": [3.13, 8.27, -0.53], "O26": [11.9, 2.44, 9.68], "O27": [6.97, 7.72, 6.18], "O28": [2.4, 6.79, 7.67], "O29": [1.12, 7.36, 10.16], "O32": [4.93, 6.59, 8.84], "O33": [0.65, 6.01, 1.59], "O34": [4.11, 7.13, 5.37], "O35": [7.62, 6.88, 2.02], "O36": [8.61, 7.55, 10.93], "O37": [-0.5, 2.67, 3.25], "O38": [8.09, 5.91, 4.49], "O39": [10.73, 5.28, 5.91], "O41": [11.43, 2.18, 6.27], "O44": [4.93, 4.48, 7.17], "O45": [1.71, -0.66, 7.36], "O46": [10.27, 8.93, 8.99], "O47": [8.01, 2.16, 10.76], "O48": [0.55, 8.3, 6.93], "O49": [7.69, 4.33, 2.39], "O51": [9.9, 5.62, 2.73], "O52": [3.62, 4.6, 4.81], "O53": [1.86, 9.44, 4.61], "O54": [8.67, -0.73, 2.8], "O58": [6.94, 3.22, 8.68], "O59": [1.79, 4.62, 9.94], "O60": [4.21, 4.59, 10.01], "O61": [3.02, 6.35, 2.93], "O63": [1.44, 4.4, 6.6], "O64": [11.15, 6.05, 8.89], "O65": [4.18, 10.15, 0.75], "O66": [8.71, 3.48, 6.48], "O67": [10.7, 5.74, 11.44], "O69": [12.4, 10.32, 9.53], "O70": [4.8, 2.06, 6.09], "O71": [7.08, 1.89, 2.07], "O72": [10.92, 11.07, 7.46], "O73": [7.02, 5.47, 10.99], "O74": [1.62, 4.22, 3.26], "O75": [9.41, 3.91, 9.54], "O76": [5.43, 1.22, 0.17], "O77": [3.45, -0.11, 5.48], "O78": [6.38, 10.8, 5.12], "O79": [10.57, 9.49, 0.47], "O80": [6.7, 3.08, 4.49], "O81": [5.68, 7.96, 0.62], "O82": [5.13, 3.67, 2.44], "O83": [5.7, 9.07, 9.72], "O84": [4.55, 1.31, 3.62], "O85": [2.48, 1.94, 1.84], "O86": [8.01, 0.09, 0.46], "O87": [1.7, 6.69, 5.16], "O88": [11.37, 3.92, 1.03], "O89": [7.2, 5.77, 7.83], "Si90": [6.63, 3.21, 2.88], "Si92": [2.99, 3.78, 10.68], "Si93": [1.99, 5.36, 2.17], "Si94": [9.28, -0.3, 1.38], "Si95": [1.05, 9.74, 3.22], "Si96": [10.94, 5.42, 1.56], "Si98": [8.43, 8.43, 6.14], "Si100": [4.63, 8.9, -0.14], "Si101": [7.08, 7.12, 0.51], "Si102": [11.42, 9.8, 8.28], "Si103": [7.0, 1.39, 0.53], "Si104": [8.47, 2.57, 9.23], "Si105": [3.11, 6.13, 4.56], "Si106": [4.74, 0.72, 5.1], "Si107": [8.28, 5.71, 2.92]}}, {"charge": "−2", "unpaired_electrons": 0, "carriers": "on or beside the defect", "lowest_of_the_charges_tried_at_fermi_levels": "above 5.28 eV", "formation_energy_in_hse06_ev": 15.98, "formation_energy_in_r2scan_ev": 14.47, "correction_included_in_hse06_ev": 0.78, "O_atoms_that_moved_over_1.2_angstrom_and_may_have_moved_the_defect": 2, "shortest_new_or_shortened_unbridged_contacts_between_the_films_cations": ["Hf18–Si104 at 2.82 Å"], "unpaired_electrons_tried_in_either_method": [0], "starts": {"HSE06": 1, "r²SCAN": 35}, "largest_force_ev_per_angstrom": 0.025, "relaxed_positions_of_atoms_that_moved_over_0.15_angstrom": {"Hf1": [3.18, 3.36, 6.59], "Hf2": [8.57, 5.51, 6.33], "Hf3": [0.28, 6.2, 6.68], "Hf4": [2.54, 8.5, 6.35], "Hf5": [2.96, 6.44, 9.42], "Hf6": [1.14, 9.4, -0.17], "Hf7": [3.51, 2.96, 3.25], "Hf10": [3.48, 0.95, 0.32], "Hf11": [0.33, 3.46, 4.84], "Hf12": [5.64, 6.35, 6.75], "Hf13": [10.54, 7.59, 10.36], "Hf14": [1.66, 0.67, 9.05], "Hf15": [11.29, 4.27, 10.0], "Hf16": [1.58, 0.52, 5.65], "Hf17": [6.18, 4.98, 9.37], "O19": [1.2, 11.37, 3.2], "O20": [2.27, 2.39, 4.92], "O21": [1.52, 9.17, 1.76], "O22": [9.59, 7.38, 6.68], "O23": [10.39, 0.89, 1.55], "O24": [2.76, 4.54, 1.04], "O25": [3.17, 8.27, -0.55], "O26": [11.93, 2.45, 9.65], "O27": [7.08, 7.54, 6.09], "O28": [2.31, 6.79, 7.64], "O29": [1.14, 7.38, 10.14], "O30": [8.83, 8.86, 4.59], "O32": [4.91, 6.54, 8.67], "O33": [0.68, 6.02, 1.59], "O34": [4.13, 7.14, 5.4], "O35": [7.64, 6.88, 2.04], "O36": [8.66, 7.56, 10.96], "O37": [-0.46, 2.68, 3.23], "O38": [8.23, 5.89, 4.45], "O39": [10.73, 5.26, 5.9], "O40": [4.14, 8.91, 7.52], "O41": [11.43, 2.17, 6.25], "O42": [5.95, 10.83, 7.71], "O44": [4.91, 4.34, 7.25], "O45": [1.59, -0.61, 7.32], "O46": [10.28, 8.93, 8.99], "O47": [8.03, 2.16, 10.74], "O48": [0.51, 8.33, 6.89], "O49": [7.69, 4.32, 2.38], "O51": [9.93, 5.58, 2.66], "O52": [3.66, 4.62, 4.83], "O53": [1.86, 9.44, 4.58], "O54": [8.68, -0.71, 2.78], "O56": [3.91, 10.9, 9.3], "O57": [8.16, 9.75, 6.9], "O58": [6.96, 3.25, 8.68], "O59": [1.84, 4.66, 9.92], "O60": [4.25, 4.69, 10.1], "O61": [3.06, 6.38, 2.94], "O62": [3.07, 2.28, 10.39], "O63": [1.44, 4.39, 6.58], "O64": [11.16, 6.07, 8.86], "O65": [4.18, 10.17, 0.74], "O66": [8.7, 3.48, 6.47], "O67": [10.76, 5.74, 11.4], "O69": [12.41, 10.32, 9.51], "O70": [4.79, 2.06, 6.03], "O71": [7.1, 1.88, 2.04], "O72": [10.82, 11.08, 7.49], "O73": [7.02, 5.49, 11.03], "O74": [1.64, 4.27, 3.3], "O75": [9.45, 3.92, 9.55], "O76": [5.44, 1.22, 0.15], "O77": [3.44, -0.12, 5.48], "O78": [6.38, 10.8, 5.09], "O79": [10.6, 9.51, 0.46], "O80": [6.73, 2.99, 4.46], "O81": [5.72, 8.02, 0.62], "O82": [5.15, 3.65, 2.44], "O83": [5.69, 9.11, 9.7], "O84": [4.52, 1.28, 3.58], "O85": [2.48, 1.96, 1.84], "O86": [8.02, 0.08, 0.43], "O87": [1.69, 6.69, 5.14], "O89": [7.32, 5.87, 8.01], "Si90": [6.65, 3.19, 2.87], "Si91": [7.07, 10.88, 6.56], "Si92": [3.03, 3.84, 10.71], "Si93": [2.01, 5.39, 2.2], "Si94": [9.29, -0.29, 1.36], "Si95": [1.07, 9.73, 3.19], "Si98": [8.46, 8.38, 6.08], "Si100": [4.65, 8.93, -0.15], "Si101": [7.11, 7.14, 0.52], "Si102": [11.41, 9.82, 8.26], "Si103": [7.02, 1.39, 0.5], "Si104": [8.49, 2.6, 9.21], "Si105": [3.13, 6.15, 4.57], "Si106": [4.73, 0.71, 5.06], "Si107": [8.33, 5.69, 2.89]}}]}